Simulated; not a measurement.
{"formula": "CuHg2AlS4", "space_group": "I-4", "property": "piezoelectric response", "method": {"name": "r²SCAN, from the Berry phases and stresses of strained cells, the Born charges and the vibrations at Γ, at 0 K", "program": "dft", "known_error": "In our tests of r²SCAN on three crystals like wurtzite, d₃₃ was 2 to 20% from the measured one, and a soft crystal's coefficients, or those whose electrons' and atoms' parts largely cancel, can be much further off."}, "notes": ["The coefficients are the independent ones of one domain, in Voigt's notation, with x along a and y in the plane of a and b. e is for a held strain, and d for a free crystal.", "The values leave out spin–orbit coupling.", "The remaining notes are on the crystal's structure and ground state.", "r²SCAN puts Cu's and Ag's filled d levels too high, so such a compound's gap is typically 0.6 to 1.1 eV too narrow, and can close."], "values": {"largest_longitudinal_e_C_per_m2": 0.58, "largest_longitudinal_d_pC_per_N": 8.8, "largest_shear_d_pC_per_N": 16.5, "size_of_hydrostatic_d_pC_per_N": 0.0, "largest_longitudinal_g_mV_m_per_N": 57.9, "largest_thickness_coupling_k2_percent": 2.0, "largest_shear_thickness_coupling_k2_percent": 5.1, "largest_clamped_film_e31f_C_per_m2": 0.57, "largest_harvesting_figure_GPa": 2.2, "e_C_per_m2": {"e14": -0.48, "e15": 0.04, "e31": 0.0, "e36": -0.55}, "d_pC_per_N": {"d14": -14.6, "d15": 1.3, "d31": -0.4, "d36": -16.4}, "elastic_constants_GPa": {"C11": 92.7, "C12": 62.9, "C13": 61.4, "C33": 86.1, "C44": 33.1, "C66": 33.5, "C16": -0.7}}, "structure": {"cell": {"a": 5.647, "c": 10.941}, "sites": [["Cu", "2a", 0, 0, 0], ["Hg", "2b", 0, 0, 0.5], ["Hg", "2c", 0, 0.5, 0.25], ["Al", "2d", 0, 0.5, 0.75], ["S", "8g", 0.2056, 0.2531, 0.8745]], "relaxed_in": "r²SCAN", "starting_structure": "a calculated one from the Alexandria database"}, "ground_state": {"method": "r²SCAN", "program": "dft", "energy_above_hull_meV_per_atom": 16, "magnetic_order": "none"}, "notes_on_the_results": {"notes": ["The longitudinal e is largest in size along (x, y, z) = (0.58, 0.58, 0.58), at −0.58 C/m². Of that, +0.87 comes from the electrons with the atoms held, and −1.45 from the atoms' shifts.", "A plate's most nearly longitudinal thickness vibration has a coupling k² of up to 2.0%, with the plate's normal along (x, y, z) = (0.57, 0.60, 0.56). Along it, the static permittivity with the cell held is 16.3, and the stiffness against stretching is 116 GPa. A shear thickness vibration's k² is up to 5.1%, with the normal along (x, y, z) = (0.68, 0.74, 0.00).", "In a film that its substrate holds in the plane, the transverse coefficient e₃₁,f, which is the charge on its faces for a stretch in the plane, is up to 0.57 C/m² in size, with the film's normal along (x, y, z) = (0.57, 0.57, 0.59). The harvesting figure e₃₁,f²/ε is up to 2.2 GPa, with the normal along (x, y, z) = (0.57, 0.59, 0.57), where the film's relative permittivity is 16.7.", "In size, the largest longitudinal d is 8.8 pC/N, along (x, y, z) = (0.58, 0.58, 0.58). The largest voltage coefficient g of a plate with electrodes on its faces, which is d over the free crystal's permittivity, both along its normal, is 57.9 mV m/N, along (x, y, z) = (0.59, 0.59, 0.54). The largest shear coefficient of any cut is 16.5 pC/N in size, with the field along c, and the shear in the plane normal to the field. The crystal isn't polar, so an equal pressure on all sides gives no polarisation."]}, "run_times": {"this_property": ["r²SCAN DFPT Γ-point phonons, permittivity and Born charges with their ground state (8 atoms, 245 k-points, 2,016-point k-mesh for the field's response in a reduced basis): 11 min on 16 vCPUs (AMD EPYC).", "r²SCAN single point with Berry-phase polarisation (8 atoms, 8×8×8 k-mesh): 33 s on 4 vCPUs (AMD EPYC).", "r²SCAN single point with Berry-phase polarisation, 4 runs (8 atoms, 8×8×8 k-mesh): 27 to 44 s each on 16 vCPUs, summing to 2.5 min.", "Together these used 3.7 vCPU-hours."]}}